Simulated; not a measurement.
{"formula": "CdSc2S4", "space_group": "Fd-3m", "property": "an insulator's gap by GW with its levels iterated, and r²SCAN's screening held", "method": {"name": "evGW₀, starting from the crystal as relaxed in r²SCAN", "program": "VASP 6.6.1; our DFT code", "as_run": ["evGW₀, by VASP on top of our DFT code's G₀W₀, on the structure that r²SCAN relaxed in our DFT code, without spin–orbit coupling or phonons. The levels in G are iterated, while the orbitals and the screening stay r²SCAN's."], "by_quantity": ["band gap, least direct gap: evGW₀"], "in_general": "The quasiparticle levels are put back into the Green's function until they reproduce themselves, while the orbitals and the screening stay r²SCAN's. That suits s and p semiconductors, and fails where r²SCAN's bands are poor. Spin–orbit coupling and phonons are left out. On nine simple solids it missed measured gaps, with phonons' effect removed, by 0.1 eV on average and 0.4 at worst. Our DFT code calculates the first step and VASP the further cycles. Our own scripts extrapolate the first step in plane waves and k-points, add the cycles' change, and interpolate onto denser bands."}, "notes": ["evGW₀, by VASP on top of our DFT code's G₀W₀, on the structure that r²SCAN relaxed in our DFT code, without spin–orbit coupling or phonons. The levels in G are iterated, while the orbitals and the screening stay r²SCAN's."], "values": {"band_gap_by_evGW₀_in_eV": 2.7, "least_direct_gap_by_evGW₀_in_eV": 2.7}, "structure": {"origin_choice": 2, "cell": {"a": 10.774}, "sites": [["Cd", "8a", 0.125, 0.125, 0.125], ["Sc", "16d", 0.5, 0.5, 0.5], ["S", "32e", 0.2603, 0.2603, 0.2603]], "relaxed_in": "r²SCAN", "starting_structure": "a calculated one from the Materials Project"}, "notes_on_the_results": {"notes": ["Band gap by evGW₀: 2.70 eV, direct, at Γ.", "Between the two edge states r²SCAN gives a gap of 1.36 eV, one step of GW from it gives 2.46 and evGW₀ gives 2.70.", "One step keeps only the share Z of the correction, 0.76 at the top and 0.77 at the bottom, and iterating the levels restores part of the rest.", "Convergence: the first step is our DFT code's, extrapolated in its k-mesh and basis, with a remainder that is fitted to higher cutoffs in small cells. What the cycles add to it is VASP's, on 8 k-points with the screening cut off at 100 eV. The numerical error is about ±0.08 eV, its largest part from the first step's extrapolations."], "on_the_method": {"caveats": ["The numerical error is about ±0.08 eV, its largest part from the first step's extrapolations."], "uncertainty_of_the_calculation": {"band gap": "0.08 eV"}}}, "run_times": {"this_calculation": ["Our DFT code, G₀W₀@r²SCAN quasiparticle energies with their ground state, 5 runs (14 atoms): from 9 s (1 k-point, 776 bands, 100 eV screening cutoff) to 32 s (3×3×3 k-mesh, 776 bands, 100 eV screening cutoff) on 4 vCPUs (AMD EPYC), summing to 1.8 min.", "Our DFT code, G₀W₀@r²SCAN quasiparticle energies with their ground state (14 atoms, 1 k-point, 3,042 bands, 260 eV screening cutoff): 35 s on 16 vCPUs (Intel Xeon).", "Our DFT code, r²SCAN single point with band energies (14 atoms, 3×3×3 k-mesh, bands at 4 k-points): 9 s on 4 vCPUs (AMD EPYC)."]}}